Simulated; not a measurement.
{"material": "amorphous Ge₃₇Te₃₈Se₂₅", "family": "selector and phase-change alloys", "design": {"base": "Ge", "second": "Se", "second_percent": 25, "third": "Te", "third_percent": 38, "fourth": null, "fourth_percent": 0}, "nominal_atomic_percent": {"Ge": 37.0, "Se": 25.0, "Te": 38.0}, "method": "One cell of this glass, which learned potentials quenched from the melt and DFT then relaxed. One cell's values scatter about the glass's. The melts were cooled under a load, which was chosen to bring six trial glasses near their measured densities. So fast a quench leaves more disorder than a real glass has, and the composition may really crystallise or unmix. VASP then calculated the cells in r²SCAN+rVV10 at one k-point, without spin. A cell counts as relaxed if no force is over 0.15 eV/Å. A learned potential proposes how the ions follow a strain or a field, and directions in which it slides are pinned. That can leave one cell's modulus a fifth too high. The moduli are Voigt's averages, an upper bound. Neighbours are counted within 0.4 Å of the sum of their covalent radii but not across four-membered rings, and their means are over the atoms. The mean bond length averages each kind of bond's median. The formation energy is from the elements' crystals and molecules, whose runs had their own cutoff and k-meshes, with no correction. The electrons' responses are plain r²SCAN's. The spectrum is of independent electrons on a finer mesh, with the empty bands raised by HSE06's shift. Tauc's line is fitted where α is 100,000 to 400,000 per cm. The index is at 1550 nm, from that spectrum alone. The index leaves out the defects' absorption, below the Tauc gap or under 0.25 eV in r²SCAN. A nearly gapless cell's index can be a fifth from the others'.", "check_against_measurements": {"summary": "Against measurements on chalcogenide films and glasses, this method's mean error, and its root-mean-square error in a change, were: density 3% low and 4% (32 cases, and 1 with no value); Young's modulus 14% low and 20% (32 cases); index 7% high and 11% (18 cases); dielectric constant κ 4% high and 24% (8 cases, and 2 with no value); Tauc gap 22% low and 29% (27 cases). Over amorphous materials of all sorts, they were 1% high and 2% for 50 bond lengths, and 1% high and 13% for 53 coordination numbers. Between like materials the Tauc gap did no better than predicting no change. There were too few cases to judge dielectric constant κ. No formation energy or thermal conductivity was compared.", "properties": {"density": {"bar": "met", "least_change_taken_as_resolved": "10%"}, "Young's modulus": {"bar": "missed, with an error in a change of 20%, against a bar of 13% and 44% for predicting no change", "least_change_taken_as_resolved": "22%"}, "refractive index": {"bar": "missed, with an error in a change of 11%, against a bar of 3.5% and 22% for predicting no change", "least_change_taken_as_resolved": "13%"}, "mean bond length": {"bar": "missed, with an error in a change of 2.7% among films, against a bar of 2% and 22% for predicting no change", "least_change_taken_as_resolved": "4%"}, "mean coordination number": {"bar": "missed, with an error in a change of 13% (15% among films), against a bar of 10% and 69% for predicting no change", "least_change_taken_as_resolved": "17%"}}, "failed": {"Tauc gap, between like materials": "an error in a change of 29%, against a bar of 9% and 24% for predicting no change"}}, "atoms_in_the_cell": {"Ge": 37, "Se": 25, "Te": 38}, "density_g_per_cm3": 4.994, "youngs_modulus_gpa": 22.131, "mean_coordination": 2.76, "mean_bond_length_angstrom": 2.564, "formation_energy_ev_per_atom": -0.044, "refractive_index": 3.542, "tauc_gap_ev": 0.84, "bulk_modulus_gpa": 16.246, "shear_modulus_gpa": 8.693, "hse06_gap_between_levels_at_gamma_ev": 1.091, "failures": ["It gave no response to a field. The electrons didn't reach self-consistency."], "structure_from_the_learned_potential": {"cubic_cell_side_angstrom": 14.547, "positions_angstrom": {"Ge": [[1.41, 0.184, 0.234], [6.885, 9.5, 3.354], [12.734, 9.114, 2.11], [9.612, 1.849, 8.51], [12.587, 2.659, 13.527], [2.495, 4.41, 13.646], [12.55, 3.98, 2.315], [6.325, 1.61, 3.635], [12.725, 12.081, 8.273], [6.857, 0.259, 7.958], [0.316, 1.851, 4.902], [11.768, 0.01, 1.848], [12.008, 0.572, 10.746], [5.701, 11.353, 10.252], [5.796, 2.685, 11.417], [0.007, 5.838, 2.169], [14.529, 1.262, 9.099], [10.233, 6.914, 8.021], [6.37, 9.858, 6.787], [2.927, 9.907, 11.675], [10.058, 6.777, 1.834], [13.494, 11.137, 0.916], [8.386, 13.067, 2.584], [7.519, 8.753, 12.053], [5.873, 4.699, 9.834], [3.094, 3.196, 3.374], [2.348, 6.515, 10.69], [9.557, 8.404, 10.623], [7.422, 1.912, 0.731], [11.745, 7.552, 4.965], [13.565, 11.283, 11.516], [3.773, 6.485, 1.844], [2.659, 12.44, 11.839], [4.449, 9.431, 3.925], [11.227, 8.962, 13.559], [1.742, 2.852, 10.369], [2.89, 10.805, 0.486]], "Se": [[4.139, 10.351, 6.093], [9.305, 14.167, 7.88], [4.052, 9.209, 13.684], [3.603, 7.217, 4.105], [8.049, 10.413, 5.203], [5.305, 1.104, 1.508], [4.428, 9.378, 9.92], [9.891, 9.214, 8.399], [13.976, 2.989, 7.374], [12.248, 0.283, 13.207], [11.634, 11.341, 13.971], [10.502, 9.065, 2.874], [11.882, 8.492, 11.381], [7.117, 11.473, 8.362], [4.295, 4.173, 1.539], [0.726, 10.202, 14.195], [1.795, 6.817, 0.603], [11.01, 5.415, 3.824], [1.086, 8.441, 11.285], [10.981, 3.666, 0.446], [4.095, 13.133, 10.069], [0.81, 4.845, 11.488], [12.707, 7.561, 0.3], [2.98, 10.976, 2.842], [9.001, 8.343, 14.002]], "Te": [[7.417, 6.91, 3.055], [7.219, 11.07, 1.362], [7.454, 2.926, 7.568], [2.135, 0.594, 7.531], [0.26, 2.832, 0.35], [7.351, 11.44, 12.217], [8.821, 14.333, 0.284], [3.541, 3.834, 8.567], [4.864, 2.993, 5.264], [12.455, 14.283, 6.947], [6.395, 7.287, 7.35], [7.032, 0.42, 10.838], [3.374, 1.884, 12.277], [1.191, 4.69, 4.319], [11.229, 12.206, 10.375], [14.309, 13.304, 2.068], [14.049, 8.832, 8.097], [12.645, 10.386, 6.259], [7.135, 3.717, 13.435], [12.26, 3.537, 11.128], [9.312, 5.813, 10.162], [9.571, 1.919, 11.149], [3.872, 13.024, 14.111], [0.579, 11.615, 9.094], [2.354, 6.329, 8.099], [8.597, 6.373, 5.998], [11.371, 3.351, 7.338], [0.362, 13.73, 12.18], [5.945, 7.461, 0.731], [4.518, 6.019, 11.991], [0.406, 13.723, 5.874], [12.737, 6.356, 7.464], [6.883, 13.862, 4.621], [8.34, 3.052, 2.865], [2.27, 0.761, 3.027], [10.767, 12.673, 3.516], [12.297, 1.8, 3.866], [14.296, 8.084, 3.896]]}}, "structure_relaxed_by_dft": {"cubic_cell_side_angstrom": 14.678, "positions_angstrom": {"Ge": [[1.238, 0.104, 0.344], [6.901, 9.549, 3.382], [12.751, 9.099, 2.067], [9.757, 1.935, 8.565], [12.657, 2.724, 13.787], [2.649, 4.514, 13.724], [12.513, 4.063, 2.49], [6.32, 1.55, 3.715], [12.806, 12.167, 8.365], [6.957, 0.284, 8.211], [0.305, 1.87, 4.957], [11.854, 14.583, 1.972], [12.221, 0.542, 10.969], [5.724, 11.492, 10.306], [5.976, 2.732, 11.574], [14.605, 5.52, 1.725], [14.64, 1.406, 9.229], [10.38, 7.042, 7.938], [6.368, 9.863, 6.844], [2.968, 10.065, 11.839], [10.05, 6.787, 1.807], [13.542, 11.167, 0.988], [8.411, 13.119, 2.666], [7.64, 8.906, 11.99], [6.116, 4.848, 10.077], [3.073, 3.191, 3.311], [2.428, 6.633, 10.87], [9.703, 8.558, 10.594], [7.501, 1.826, 0.776], [11.789, 7.69, 4.951], [13.624, 11.387, 11.69], [3.837, 6.484, 1.695], [2.649, 12.575, 11.932], [4.461, 9.424, 3.883], [11.328, 9.102, 13.588], [1.922, 2.913, 10.448], [2.825, 10.924, 0.554]], "Se": [[4.138, 10.259, 6.095], [9.39, 14.394, 7.88], [4.156, 9.502, 13.86], [3.517, 7.231, 3.943], [8.081, 10.371, 5.271], [5.362, 1.065, 1.556], [4.472, 9.487, 10.087], [9.995, 9.339, 8.345], [14.048, 3.051, 7.409], [12.373, 0.347, 13.5], [11.757, 11.49, 14.082], [10.49, 9.113, 2.738], [12.038, 8.752, 11.385], [7.047, 11.591, 8.337], [4.365, 4.15, 1.517], [0.692, 10.218, 14.444], [1.958, 6.796, 0.329], [10.938, 5.473, 3.876], [1.146, 8.559, 11.432], [11.002, 3.635, 0.57], [4.137, 13.282, 10.2], [0.936, 4.9, 11.618], [12.762, 7.647, 0.16], [3.029, 11.095, 2.9], [9.094, 8.399, 13.917]], "Te": [[7.451, 6.968, 3.034], [7.259, 11.144, 1.404], [7.5, 2.965, 7.768], [2.143, 0.708, 7.739], [0.275, 3.048, 0.328], [7.429, 11.578, 12.222], [8.783, 14.299, 0.285], [3.815, 4.022, 8.753], [4.811, 3.0, 5.26], [12.683, 14.472, 7.192], [6.473, 7.326, 7.545], [7.263, 0.471, 11.07], [3.548, 1.879, 12.294], [1.077, 4.688, 4.075], [11.338, 12.421, 10.549], [14.35, 13.284, 2.249], [14.26, 8.9, 8.153], [12.915, 10.504, 6.295], [7.301, 3.689, 13.662], [12.39, 3.689, 11.404], [9.594, 5.944, 10.127], [9.836, 2.048, 11.241], [3.645, 13.235, 14.342], [0.517, 11.628, 9.207], [2.522, 6.428, 8.283], [8.601, 6.398, 6.055], [11.445, 3.453, 7.299], [0.372, 13.851, 12.254], [6.055, 7.452, 0.662], [4.624, 6.147, 12.162], [0.503, 13.911, 6.062], [12.882, 6.472, 7.276], [6.829, 13.899, 4.677], [8.462, 2.849, 2.97], [2.252, 0.712, 3.088], [10.778, 12.754, 3.679], [12.428, 1.776, 3.939], [14.264, 8.021, 3.847]]}}, "run_times": ["melt and quench on a learned NEP in LAMMPS, and an anneal on PET-MAD-S 1.6, 6 runs (100 atoms): 743 to 975 s each on 4 vCPUs (AMD EPYC, Intel Xeon).", "r²SCAN+rVV10 relaxation in VASP, 6 runs (100 atoms): 649 to 1,150 s each on 16 vCPUs (AMD EPYC, Intel Xeon).", "r²SCAN response to a field in VASP, with no result, 2 runs: 128 to 4,431 s each on 16 vCPUs (AMD EPYC, Intel Xeon).", "r²SCAN+rVV10 elastic constants in VASP, 6 runs (100 atoms): 875 to 1,316 s each on 16 vCPUs (AMD EPYC, Intel Xeon).", "HSE06 levels in VASP, 4 runs (100 atoms): 194 to 306 s each on 16 vCPUs (AMD EPYC, Intel Xeon).", "r²SCAN optical spectrum in VASP, 4 runs (100 atoms): 523 to 746 s each on 16 vCPUs (AMD EPYC, Intel Xeon).", "r²SCAN response to a field in VASP, 2 runs (100 atoms): 1,836 to 2,577 s each on 16 vCPUs (AMD EPYC, Intel Xeon).", "r²SCAN+rVV10 force constants in VASP, 2 runs (100 atoms): 889 to 1,137 s each on 16 vCPUs (AMD EPYC)."]}